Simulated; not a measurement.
{"material": "amorphous Ge₁₃Sb₅Se₈₂", "nominal_atomic_percent": {"Ge": 13.0, "Sb": 5.0, "Se": 82.0}, "how_its_cells_were_made": "A learned potential (a NEP) cooled 6 melts of about 100 atoms (starting temperature 1200 K) at 0.7 K/ps, under 0.3 GPa, and another, PET-MAD, annealed them. VASP, in r²SCAN+rVV10 without spin, then relaxed each glass's atoms and volume at 0 K. The melts were cooled under a load, which was chosen to bring six trial glasses near their measured densities. So fast a quench leaves more disorder than a real glass has, and the composition may really crystallise or unmix.", "cell": "Number 2 of 6. One cell's values scatter about the glass's.", "atoms_in_the_cell": {"Ge": 13, "Sb": 6, "Se": 83}, "structure": {"method": "A learned potential's quench, last relaxed in r²SCAN+rVV10 by our DFT code.", "cubic_cell_side_angstrom": 14.62, "positions_angstrom": {"Ge": [[5.21, 13.05, 6.67], [11.58, 6.47, 5.06], [4.76, 7.27, 6.98], [3.43, 3.04, 1.63], [10.48, 7.46, 2.32], [1.38, 7.25, 14.22], [10.94, 14.48, 2.42], [6.52, 11.71, 1.83], [13.08, 13.43, 11.27], [4.3, 7.67, 10.41], [1.18, 1.11, 10.39], [0.3, 2.87, 7.47], [4.34, 14.14, 9.92]], "Sb": [[10.44, 7.61, 13.05], [7.65, 0.06, 4.19], [12.79, 13.49, 7.22], [14.16, 13.47, 1.46], [3.97, 10.41, 4.78], [10.01, 8.14, 8.68]], "Se": [[3.26, 1.02, 4.75], [1.18, 9.64, 14.46], [0.97, 11.17, 3.23], [8.12, 7.3, 2.17], [9.26, 12.75, 7.23], [7.38, 9.08, 11.47], [11.64, 8.6, 0.64], [7.02, 6.62, 6.56], [11.42, 5.36, 2.97], [1.4, 6.37, 12.0], [10.65, 8.59, 4.41], [11.51, 13.49, 9.5], [14.38, 4.16, 13.96], [3.58, 6.9, 0.54], [7.91, 6.53, 14.56], [6.87, 3.92, 12.12], [8.03, 4.11, 8.77], [12.67, 2.88, 6.84], [9.41, 2.3, 8.74], [11.37, 5.93, 8.62], [13.07, 2.26, 4.54], [12.5, 6.6, 11.7], [2.01, 3.29, 10.6], [5.0, 9.97, 2.42], [6.19, 13.36, 11.18], [3.6, 7.82, 5.02], [8.08, 3.34, 5.02], [4.99, 1.44, 8.69], [1.65, 3.57, 5.57], [8.58, 12.04, 13.53], [7.41, 1.19, 1.86], [7.77, 10.3, 0.26], [13.77, 1.08, 11.57], [14.07, 9.81, 7.25], [3.47, 5.37, 2.29], [5.53, 7.9, 12.41], [6.22, 10.99, 6.06], [0.22, 11.99, 7.81], [4.71, 2.52, 3.66], [10.23, 5.31, 6.62], [11.86, 13.61, 13.33], [11.63, 12.27, 2.45], [5.5, 13.48, 0.56], [5.22, 11.41, 12.04], [14.33, 6.0, 0.77], [4.43, 13.58, 4.46], [13.52, 9.94, 3.63], [14.52, 11.48, 11.26], [8.25, 12.3, 3.29], [8.78, 2.45, 12.28], [6.68, 4.2, 6.52], [4.91, 9.04, 8.57], [10.16, 0.68, 4.51], [6.04, 4.03, 14.26], [9.33, 0.43, 0.72], [12.81, 1.11, 1.62], [8.49, 0.97, 10.53], [3.56, 12.59, 8.3], [2.67, 14.36, 11.57], [6.63, 0.17, 7.55], [11.7, 9.48, 10.19], [4.3, 2.33, 14.18], [1.26, 2.13, 1.71], [4.02, 12.11, 13.99], [1.14, 0.7, 8.03], [4.72, 5.41, 9.86], [14.46, 7.8, 3.85], [14.51, 4.03, 4.05], [3.49, 5.47, 7.85], [0.46, 13.34, 3.93], [1.66, 0.22, 0.39], [13.75, 6.99, 5.95], [13.76, 8.66, 9.24], [10.9, 11.53, 13.79], [8.48, 7.15, 10.55], [8.31, 11.15, 8.75], [11.11, 11.67, 6.27], [2.03, 8.24, 10.74], [9.33, 11.28, 10.84], [9.96, 5.29, 14.07], [0.26, 4.29, 9.38], [12.43, 4.45, 12.59], [13.88, 10.2, 13.18]]}}, "density": {"method": "The volume that VASP's r²SCAN+rVV10 gave after the learned potential's quench.", "known_error": "It was about 4% under the measured density in 32 chalcogenide glasses and films.", "g_per_cm3": 4.37}, "thermal_conductivity": {"method": "Calculated by the harmonic theory of Allen and Feldman, in r²SCAN+rVV10 without spin, by our plane-wave PAW DFT code. That relaxed the cell's atoms again at its volume, to 0.003 eV/Å, and found its force constants by perturbation theory, at 300 eV and Γ. They were interpolated to 4×4×4 wavevectors. The long-ranged forces of the Born charges are left out in this cell, where the filled and empty levels at that k-point, which may be a defect's, lie within 0.5 eV, and the levels there are smeared by 0.05 eV. A mode's diffusivity sums its couplings to the others by the heat flux, and we gave that sum's delta function a Gaussian's standard deviation of 0.34 meV, which is four spacings of the lower half of the modes. The modes have Bose–Einstein statistics, and the structure is frozen at every temperature. Anharmonicity, the long free paths of sound waves, any electrons' heat and a film's interfaces are left out.", "known_error": "It usually reads low, and it failed its check on changes. For about 35 chalcogenide glasses and films at room temperature, it gave a median of about 0.75 of the measured value, and 0.6 to 1.15 for eight in ten. Most bulk selenides read about 0.7, as did Ge₂Sb₂Te₅, the best-measured film, while one laboratory's films and two Te-rich glasses mostly read high. It followed the changes among bulk Ge–Ga–Se glasses, but among like tellurides it did worse than assuming none. Other temperatures are unchecked, and many such glasses soften or crystallise below 600 K.", "cautions": ["Some of these results are doubtful; see the notes after them."], "at_300_k_w_per_m_k": 0.136, "along_x_y_and_z_at_300_k_w_per_m_k": [0.14, 0.12, 0.146], "by_temperature_w_per_m_k": {"100 K": 0.126, "150 K": 0.131, "200 K": 0.134, "250 K": 0.135, "300 K": 0.136, "400 K": 0.136, "500 K": 0.137, "600 K": 0.137}, "notes_on_the_results": {"cautions": ["In this cell, some interpolated modes away from Γ are imaginary, and are left out."]}}, "run_times": ["r²SCAN+rVV10 relaxation, perturbation theory and Allen–Feldman sums in our DFT code (102 atoms): 1,243 s on 16 vCPUs (AMD EPYC)."]}